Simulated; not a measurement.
{"formula": "Sc13Mg2", "space_group": "P-1", "property": "relaxed structure and formation energy", "method": {"name": "r²SCAN", "program": "dft", "known_error": "On alloys and other crystals with few anions or none in our tests, it missed measured formation enthalpies by 0.05 eV per atom and volumes by 1.5% on average. Its competing phases and elements may have used any of our builds. Put on one zero, their energies agreed within 0.13 meV per atom in nine of ten, but about one magnetic run in fifty ended in another state."}, "notes": ["A learned potential took the relaxation's first steps, and DFT finished it. No distortion of lower symmetry was looked for, except any that an order of spins or orbitals brings, so the crystal may be unstable against one.", "The hull is built from a list of measured and predicted phases of these elements, in the same method. Most of those were relaxed by a learned potential and then loosely by DFT, which in a few left the potential's cell as it was.", "In our tests the cohesive energies of 22 transition metals missed by 0.4 eV per atom on average, and a compound carries its elements' errors in proportion.", "The states at the Fermi level are averaged over about 0.1 eV.", "A label such as Sc1 counts that element's sites, in the structure's order.", "The formation energy is relative to hcp Sc (ferromagnetic in r²SCAN, unlike the real metal; the moments lower that metal by about 40 meV per Sc atom) and hcp Mg.", "Our list of phases has no other structure of this formula, so none was compared."], "caution": "Some of these results are doubtful; see the notes after them.", "values": {"formation_energy_eV_per_atom": 0.054, "energy_above_hull_meV_per_atom": 66, "cohesive_energy_eV_per_atom": 3.66, "band_gap_eV": 0.0, "states_at_fermi_level_per_eV_per_atom": 1.1, "unenhanced_sommerfeld_coefficient_mJ_per_K2_per_mol_of_atoms": 2.6, "density_g_per_cm3": 2.84, "volume_Å3_per_atom": 24.65, "magnetic_order": "ferromagnetic", "kind_of_order_is_decided_in_this_method": false, "net_moment_μB_per_formula_unit": 6.92, "dimensions_of_bonding": 3, "is_polar": false, "nearest_neighbours_Å": {"Sc–Mg": 3.0, "Sc–Sc": 3.04}, "neighbours": {"Sc1": "8 Sc (6 at 3.04 to 3.22 and 2 at 3.64 Å) and 2 Mg at 3.05 Å", "Sc2": "2 Mg at 3.00 and 3.01 Å and 10 Sc at 3.13 to 3.64 Å", "Sc3": "11 Sc at 3.04 to 3.47 Å and 1 Mg at 3.56 Å", "Sc4": "2 Mg at 3.04 and 3.09 Å and 10 Sc at 3.18 to 3.53 Å", "Sc5": "12 Sc at 3.15 to 3.61 Å", "Sc6": "2 Mg at 3.14 and 3.17 Å and 11 Sc at 3.21 to 3.48 Å", "Sc7": "1 Mg at 3.04 Å and 11 Sc at 3.22 to 3.61 Å", "Mg": "9 Sc (8 at 3.00 to 3.17 and 1 at 3.56 Å)"}, "shortest_distances_of_other_pairs_Å": {"Mg–Mg": 3.75}, "lowest_mixture_of_other_formulas": [{"formula": "Sc", "share_of_atoms": 0.689}, {"formula": "Sc4Mg3", "space_group": "I4/mmm", "share_of_atoms": 0.311, "formation_energy_eV_per_atom": -0.036, "structure_is_from": "Alexandria"}], "energy_above_that_mixture_meV_per_atom": 66}, "structure": {"cell": {"a": 6.281, "b": 7.958, "c": 8.272, "alpha": 65.74, "beta": 79.2, "gamma": 83.05}, "sites": [["Sc", "1a", 0, 0, 0], ["Sc", "2i", 0.1233, 0.4834, 0.7576], ["Sc", "2i", 0.197, 0.2209, 0.1554], ["Sc", "2i", 0.254, 0.9457, 0.5757], ["Sc", "2i", 0.3155, 0.6691, 0.9721], ["Sc", "2i", 0.3809, 0.4064, 0.3873], ["Sc", "2i", 0.4761, 0.14, 0.7968], ["Mg", "2i", 0.0645, 0.75, 0.3832]], "relaxed_in": "r²SCAN", "before_relaxation": {"source": "a calculated one from the Alexandria database", "space_group": "P-1", "cell": {"a": 6.23, "b": 7.899, "c": 8.237, "alpha": 66.38, "beta": 78.46, "gamma": 82.2}, "sites": [["Sc", "1a", 0, 0, 0], ["Sc", "2i", 0.1214, 0.4816, 0.7558], ["Sc", "2i", 0.1966, 0.2254, 0.1539], ["Sc", "2i", 0.252, 0.9451, 0.5755], ["Sc", "2i", 0.3144, 0.6653, 0.9722], ["Sc", "2i", 0.3834, 0.4061, 0.3865], ["Sc", "2i", 0.4767, 0.1394, 0.7963], ["Mg", "2i", 0.0639, 0.7497, 0.3841]]}}, "notes_on_the_results": {"notes": ["Another state ties with parallel spins, which are shown by convention.", "The magnetic order is undecided, since the lowest states are too close to rank with confidence. DFT often gives a metal weak moments that the real one lacks, so this one's may not be real."]}, "run_times": {"relaxation_and_ground_state": ["The learned potential PET-MAD, first guess at the structure, which DFT may not use (15 atoms): 12 s on 4 vCPUs (Intel Xeon).", "r²SCAN single point, 44 runs: from 9 s (15 atoms, 96 k-points, light settings) to 3.6 min (30 atoms, 144 k-points, spin-polarised) on 16 vCPUs, summing to 47 min.", "r²SCAN relaxation, 4 runs (spin-polarised): from 44 s (15 atoms, 120 k-points, 5 steps) to 11 min (30 atoms, 60 k-points, 7 steps) on 16 vCPUs, summing to 15 min.", "r²SCAN single point, 9 runs (spin-polarised, light settings): from 2.0 min to 11 min (both of those: 30 atoms, 48 k-points) on 16 vCPUs, summing to 42 min.", "r²SCAN single point with band energies (15 atoms, 288 k-points, bands at 357 k-points, spin-polarised): 84 s on 16 vCPUs (AMD EPYC).", "Together these used 28 vCPU-hours."]}}